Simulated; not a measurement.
{"formula": "Sc2MgS", "space_group": "R3m", "property": "Bader charges", "method": {"name": "r²SCAN, with Bader's analysis of the density", "program": "our DFT code", "known_error": "In our tests on over 100 crystals, our DFT code's and VASP's mean charges of an element differed by 0.01 e in the median, and by about 0.3 e at most, in perchlorates, where our DFT code's match a calculation with all the electrons."}, "notes": ["Sites are numbered by element in the order of the structure's list, and are given only where an element's atoms differ by 0.05 e or more.", "A Bader charge is not an oxidation state: in a salt it's usually smaller, and in an alloy it also counts how the atoms share the space.", "Our own script averages the atoms' charges, and gives any maximum of the density on a bond between two like atoms of a non-metal or metalloid to those atoms.", "Electrons between the atoms, as in an electride, count as an atom's unless the density has a maximum there."], "caution": "The crystal's structure or ground state is in some doubt; see the notes after the results.", "values": {"mean_charges_e": {"Sc": 1.19, "Mg": -0.57, "S": -1.81}, "charges_of_unlike_sites_e": {"Sc1": 1.26, "Sc2": 1.13}, "mean_basin_volumes_Å3": {"Sc": 15.9, "Mg": 31.1, "S": 24.4}}, "structure": {"cell": {"a": 3.516, "c": 24.49}, "sites": [["Sc", "3a", 0, 0, 0], ["Sc", "3a", 0, 0, 0.2109], ["Mg", "3a", 0, 0, 0.4375], ["S", "3a", 0, 0, 0.6059]], "relaxed_in": "r²SCAN", "starting_structure": "a calculated one from the Alexandria database"}, "ground_state": {"method": "r²SCAN", "program": "our DFT code", "energy_above_hull_meV_per_atom": 77, "magnetic_order": "antiferromagnetic", "kind_of_order_is_decided_in_this_method": false}, "notes_on_the_results": {"notes": ["The remaining notes are on the crystal's structure and ground state.", "Another structure of this formula, one from Alexandria in space group R-3m, lies 40 meV per atom below the crystal.", "The magnetic order is undecided, since the lowest states are too close to rank with confidence. DFT often gives a metal weak moments that the real one lacks, so this one's may not be real."]}, "run_times": {"this_property": ["Our DFT code, r²SCAN single point with Bader charges (8 atoms, 1,323 k-points, spin-polarised): 33 s on 16 vCPUs (AMD EPYC)."]}}